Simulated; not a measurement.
{"material": "amorphous Ge₃₆Si₈Se₅₆", "family": "chalcogenide glasses", "design": {"Ge": 36, "As": 0, "Sb": 0, "Si": 8, "Ga": 0, "chalcogens": {"Se": 100}}, "nominal_atomic_percent": {"Ge": 36, "Si": 8, "Se": 56.0}, "method": "A learned potential (a NEP fitted to r²SCAN-D3) cooled 16 melts of about 400 atoms from 1400 K at 0.5 K/ps in LAMMPS. The melts were cooled under 0.1 GPa, which was then released. The densities and neighbours are the potential's, at 300 K, over the 16 that stayed amorphous. The mean coordination counts an atom's neighbours, which lie within 1.18 times the sum of the covalent radii. The neighbours are counted in the same way. The rest are means over small cells, which the potential quenched faster. r²SCAN-D3 in the DFT code relaxed the atoms without spin, in a cell whose volume the potential had set, and HSE06 was run on the result. A gap lies between a cell's highest filled and lowest empty levels at Γ. The gap without tail states leaves about four orbitals per hundred atoms out of each band. The formation energy is from the elements' crystals, with no correction. The quench is many orders of magnitude faster than any real melt's, and the glass has no hydrogen or pores, so a deposited film may be denser or lighter. This composition may crystallise or unmix when it is really melted. In tests r²SCAN-D3 lowered the potential's resting cells by 20 to 75 meV/atom, so the potential's structures are approximate.", "check_against_measurements": {"summary": "This method's density was compared with 44 bulk chalcogenide glasses. It was 5% low on average and 12% low at worst, and a change between any two was off by 4.4% (root mean square). Between like glasses of one series it did no better than keeping the volume of an atom constant. The error follows the composition, for a reason that is unchecked. Ge–As–Se glasses with at most 25% Ge and at least 60% Se were 6 to 10% too light and GeS₂ 12%, while selenides with 33 to 40% Ge were within 2%, glasses with Ga within about 3%, and tellurides 0 to 5% too light. The number density is the same quantity over the known mean mass, so it has the same errors. No deposited film was compared, and nor was any gap, formation energy or coordination number.", "properties": {"density": {"bar": "met", "least_change_taken_as_resolved": "13%"}, "number density": {"bar": "met", "least_change_taken_as_resolved": "13%"}}}, "density_g_per_cm3": {"mean": 4.29, "standard_error": 0.01}, "atoms_per_nm3": {"mean": 35.58, "standard_error": 0.085}, "mean_coordination": {"mean": 2.885, "standard_error": 0.007}, "formation_energy_ev_per_atom": {"mean": -0.2, "standard_error": 0.005}, "r2scan_gap_ev": {"mean": 0.81, "standard_error": 0.154}, "r2scan_gap_without_tail_states_ev": {"mean": 1.559, "standard_error": 0.089}, "hse06_gap_ev": {"mean": 1.138, "standard_error": 0.188}, "hse06_gap_without_tail_states_ev": {"mean": 1.968, "standard_error": 0.097}, "each_glass_density_g_per_cm3": [4.285, 4.268, 4.199, 4.359, 4.284, 4.301, 4.344, 4.245, 4.302, 4.251, 4.319, 4.251, 4.304, 4.283, 4.32, 4.329], "neighbours": {"Ge": {"Ge": {"number": 0.76, "distance_angstrom": 2.568}, "Si": {"number": 0.004, "distance_angstrom": 2.446}, "Se": {"number": 2.739, "distance_angstrom": 2.507}}, "Si": {"Ge": {"number": 0.018, "distance_angstrom": 2.446}, "Si": {"number": 0.004, "distance_angstrom": 2.241}, "Se": {"number": 3.979, "distance_angstrom": 2.295}}, "Se": {"Ge": {"number": 1.761, "distance_angstrom": 2.507}, "Si": {"number": 0.568, "distance_angstrom": 2.295}}}, "small_cells": {"asked": 6, "relaxed": 6, "with_hse06": 6, "whose_relaxation_ended_early": 0, "with_crystalline_order": 0}, "run_times": ["a learned potential's quench at 0.5 K/ps in LAMMPS, 4 melts to a run, 4 runs (400 atoms): 6,637 to 7,332 s each on 4 vCPUs (AMD EPYC).", "a learned potential's quench of 6 small cells in LAMMPS (80 atoms): 285 s on 4 vCPUs (AMD EPYC).", "r²SCAN-D3 relaxation, 6 runs (80 to 81 atoms): 146 to 390 s each on 16 vCPUs (AMD EPYC, Intel Xeon).", "r²SCAN-D3 single point, 6 runs (80 to 81 atoms): 10 to 22 s each on 16 vCPUs (AMD EPYC, Intel Xeon).", "HSE06 single point, 6 runs (80 to 81 atoms): 30 to 42 s each on 16 vCPUs (AMD EPYC, Intel Xeon)."]}